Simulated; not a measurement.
{"formula": "MgSe", "space_group": "I4/m", "property": "band gap", "method": {"name": "HSE06, without phonons or spin–orbit coupling, but for the values that name the coupling", "program": "dft", "known_error": "In our tests on 150 semiconductors to which it gave 1 to 4 eV, HSE06 missed the measured gap by 0.3 eV on average, and was up to about 1 eV too narrow in ionic ones."}, "notes": ["In our tests on 16 gaps under 4 eV, HSE06 with the coupling was 0.2 eV narrower than measured on average, and it can be 1 eV narrower in an ionic crystal."], "values": {"band_gap_eV": 3.75, "gap_type": "direct", "valence_top_at": "Γ", "conduction_bottom_at": "Γ", "least_direct_gap_eV": 3.75, "band_gap_with_spin_orbit_eV": 3.69}, "measured": ["Measured on MgSe (zinc blende, F-43m): band gap 4.05 eV (300 K).", "Measured on MgSe (zincblende, F-43m): band gap 4.0 eV."], "structure": {"cell": {"a": 10.734, "c": 4.245}, "sites": [["Mg", "8h", 0.1311, 0.2955, 0], ["Se", "8h", 0.1036, 0.7209, 0]], "relaxed_in": "r²SCAN+rVV10", "starting_structure": "a calculated one from the Alexandria database"}, "ground_state": {"method": "r²SCAN+rVV10", "program": "dft", "energy_above_hull_meV_per_atom": 129, "band_gap_eV": 3.33, "magnetic_order": "none"}, "notes_on_the_results": {"notes": ["The gap with spin–orbit coupling is HSE06's, less the 0.06 eV that the coupling takes from the gap in r²SCAN on this structure.", "The remaining notes are on the crystal's structure and ground state.", "The crystal lies 129 meV per atom above another structure of this formula, a measured one (COD 9008673) in space group Fm-3m."]}, "run_times": {"this_property": ["HSE06 single point with band energies (8 atoms, 24 k-points, bands at 2 k-points): 14 s on 16 vCPUs (AMD EPYC).", "r²SCAN single point, 2 runs (8 atoms): 6 s (48 k-points) and 9 s (160 k-points) on 4 vCPUs (AMD EPYC).", "r²SCAN single point with band energies, 2 runs (8 atoms, 48 k-points): 6 s (bands at 3 k-points) and 9 s (bands at 61 k-points) on 4 vCPUs (AMD EPYC).", "r²SCAN+SOC single point with band energies (8 atoms, 48 k-points, with a search for the band edges over many further k-points): 7 s on 16 vCPUs (AMD EPYC).", "Together these used 7.6 vCPU-minutes.", "Of these, the runs added for a study of the band edges with spin–orbit coupling (methods run: r²SCAN, r²SCAN+SOC) used 3.9 vCPU-minutes.", "A calculation may also rest on runs that weren't added for it."]}}